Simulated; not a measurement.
{"fragment": "Ni(PF3)4", "formula": "NiP4F12", "covered_by": "PF3*, 3 in the cell, or 1.8 a nm²", "face": "NiAl(110)", "about": "Part of a network of reactions for the thermal atomic layer deposition of NiAl on itself. The slab was cut from the crystal at rev-vdW-DF2's lattice (a = 2.881 Å), and is 6.2 Å thick, with its lowest 50% of atoms held and Al and Ni outermost. In rev-vdW-DF2 it had the lowest surface energy of 8 endings of 5 low-index faces that aren't polar, each in its smallest cell, at chemical potentials midway between those of the film's equilibria with its two neighbouring solids. In rev-vdW-DF2's tests of this slab with Cl, CO and an adatom, a finer k-mesh than the energies' moved an energy of adsorption by up to 0.02 eV (1.2%), a wider cell (where the site was the same) by 0.01 eV (1.1%), and more held layers by 0.04 eV (2.9%), where the percentages are of those energies' mean size.", "method": "Plane-wave PAW DFT in our DFT code. rev-vdW-DF2 made the structures and vibrations, from starts that learned potentials proposed, and r²SCAN+rVV10, optB88-vdW and RPBE are single points on those structures. optB88-vdW is close kin to rev-vdW-DF2, so their agreement shows little. RPBE has no dispersion, so it binds large fragments too weakly, to the slab and to each other. A star marks what is adsorbed. Energies are electronic, with no zero-point energy unless they say so. PET-MAD ran with D3 dispersion. The slab is Al56Ni56, with its lowest 56 atoms held, in a cell of 1.64 nm² by 27.5 Å, with a dipole correction. Its k-mesh is 2×2 shifted for structures and 3×3 for energies, which are extrapolated from a Gaussian smearing of 0.2 eV. Each energy had a search for lower electronic states. rev-vdW-DF2's also tested for a magnet, and the other methods have spin only where it found one. In a bond or a structure the slab's atoms are marked (s) and the layer's (l), and z is from the slab's highest atom under the layer alone. Atoms count as bonded within 1.22 times the sum of their covalent radii plus 0.1 Å, and hollows of different stacking aren't told apart. Wavenumbers are with the slab held still, so by the reduced mass the stretch of a bond to one of its atoms is too low, by up to about half where that atom is much the lighter. The layer is held still too, so the stretch of a heavy atom's bond to one of its light atoms can be several times too low. The layer's copies are spectators, and whatever the equation names is added to them. Every structure has that same count, which stay whole on the slab but are arranged anew, and its energy is taken against the layer alone, as its own search arranged it, which needn't be the lowest way. What is added can squeeze the spectators into the rest of a small cell, which can cost more than on a wide face at this coverage. Only a metal atom that is added, bare or in a complex, may bond to spectators, and not if one of its ligands is their like. Any other bond to one counts as another species, and so as another step. Whether such a layer would form, or last at a process's temperature, isn't tested here.", "the_layer_alone_in_rev-vdW-DF2": {"copies_by_their_bonds": {"P to 1 Ni": 3}}, "known_errors": ["Against 9 binding energies of H, O and small molecules on Ru, Rh and Ir, derived from measurements, the mean absolute error was 0.33 eV (29% of the mean size) in rev-vdW-DF2, 0.49 (43%) in r²SCAN+rVV10, 0.33 (29%) in optB88-vdW and 0.29 (25%) in RPBE. In rev-vdW-DF2, all of them were too strong. RPBE's error is mostly that of NH₃ and two alkanes, which it binds too weakly or not at all. In rev-vdW-DF2, 7 differences between them of over 0.2 eV (0.61 on average) were 25% off, and 100% had the right sign. So rev-vdW-DF2 missed our pass mark (0.2 eV and 25%, with differences under 50% off and 85% right in sign). Trends between faces are barely tested. No measured case had a halogen, a precursor or a large ligand, or was on Mo or a compound.", "In all 26 whole reactions that were checked against tabulated enthalpies (of metal halides, carbonyls and RuO₄), all four methods put the way from the gaseous precursor to the film too far uphill, by a mean 1.6 to 1.9 eV a molecule (47% to 57% of the mean size). Their spread doesn't show this error, and how it's shared among the steps is unknown.", "That check is of clean faces. Among spectators only two values were checked, water's binding among O on Ru and CO's barrier to burning among O on Rh (with 0.44 of a layer, against the measured 0.5), and the mean absolute error was 0.18 eV (20% of the mean size) in rev-vdW-DF2, 0.33 (37%) in r²SCAN+rVV10, 0.18 (21%) in optB88-vdW and 0.27 (30%) in RPBE. These are too few for a pass.", "A lower arrangement may exist. A fragment that is no step's reactant has seldom had such a start.", "Of 161 random states and tops on covered faces, a search twice as long from another seed found one lower by over 0.1 eV for 29 (18%), by 1.12 eV at most, and only a higher one for 25. It found one for 1 of the 2 that had none.", "In 14 random cases with no spin in the narrower cells, VASP's r²SCAN+rVV10 gave the saddles' heights over their two ends within 0.008 eV of this program's on average (1.0% of their mean size), and 0.04 eV at worst."], "search": "The learned potential PET-MAD relaxed 56 starts, and then 32 changes to the lowest. The starts brought the free molecule down onto the layer or into a hole in it, or took its poses from the clean face, so a lower form may lie behind a barrier. Another learned potential relaxed the lowest again. DFT relaxed 4 of the proposed structures.", "reaction": "Ni(PF3)4(g) → Ni(PF3)4*", "its_energy_eV": {"covered": {"rev-vdW-DF2": -0.57, "r²SCAN+rVV10": -0.67, "optB88-vdW": -0.82, "RPBE": 0.24, "range": "1.06 eV, 184% of their mean size (0.25 eV without RPBE)", "signs": "differ, but only by RPBE's"}, "clean": {"rev-vdW-DF2": -0.45, "r²SCAN+rVV10": -0.52, "optB88-vdW": -0.63, "RPBE": 0.18}}, "rise_from_the_clean_face_eV": {"rev-vdW-DF2": -0.12, "r²SCAN+rVV10": -0.15, "optB88-vdW": -0.19, "RPBE": 0.06, "range": "0.25 eV, 192% of their mean size (0.07 eV without RPBE)", "signs": "differ, but only by RPBE's"}, "in_rev-vdW-DF2": {"bonded": "it lies clear of the slab", "bonded_on_the_clean_face": "no bond to the slab", "bonds_to_the_slab_Å": "none, and the nearest contact is 3.28 Å", "own_bonds_Å": {"Ni1–P3": 2.1, "F2–P3": 1.58, "P3–F4": 1.58, "P3–F5": 1.58, "Ni1–P7": 2.1, "F6–P7": 1.58, "P7–F8": 1.58, "P7–F9": 1.58, "Ni1–P11": 2.1, "F10–P11": 1.58, "P11–F12": 1.58, "P11–F13": 1.58, "Ni1–P15": 2.1, "F14–P15": 1.58, "P15–F16": 1.58, "P15–F17": 1.58}, "bader_charge_e": -0.1, "bader_charges_e": {"Ni1": -0.01, "F2": -0.79, "P3": 2.39, "F4": -0.79, "F5": -0.79, "F6": -0.81, "P7": 2.37, "F8": -0.81, "F9": -0.79, "F10": -0.8, "P11": 2.36, "F12": -0.79, "F13": -0.81, "F14": -0.79, "P15": 2.36, "F16": -0.81, "F17": -0.81}, "work_function_eV": {"the_layer_alone": 5.09, "with_it": 4.98}, "wavenumbers_cm-1": "6 9 16 17 22 23 24 29 35 39 50 50 62 62 63 154 154 156 189 202 204 204 205 205 314 315 316 335 336 340 353 354 359 361 361 479 480 485 497 789 791 807 808 818 818 828 829 843 844 845 896", "to_the_nearest_spectators_Å": ["F8–F(l) 3.09", "F10–F(l) 3.23", "P7–F(l) 3.80"], "structure_Å": "Ni1 0.00 0.00 4.83; F2 1.06 0.81 7.72; P3 0.00 -0.05 6.93; F4 0.22 -1.42 7.67; F5 -1.29 0.43 7.71; F6 -2.75 -0.54 3.29; P7 -1.60 -1.19 4.16; F8 -1.31 -2.46 3.27; F9 -2.51 -1.88 5.24; F10 2.83 0.16 3.37; P11 1.84 -0.76 4.17; F12 2.86 -1.30 5.24; F13 1.87 -2.01 3.20; F14 -0.47 3.10 5.33; P15 -0.24 1.99 4.23; F16 -1.44 2.39 3.28; F17 0.92 2.72 3.43; F(l) -1.95 -5.45 2.87; F(l) 5.43 -1.70 2.93; F(l) -4.41 -3.42 2.93"}, "run_times": ["a search for a fragment's layers with the learned potential PET-MAD (168 atoms): 5,072 s on 16 vCPUs (AMD EPYC).", "anneals by molecular dynamics, and relaxations with a learned potential, and not DFT (124 atoms): 51 s on one shared H100.", "relaxations with a learned potential, and not DFT, 2 runs (124 to 141 atoms): 1 to 2 s each on one shared H100.", "rev-vdW-DF2 relaxation of a slab in our DFT code, 8 runs (124 to 141 atoms): 134 to 997 s each on 16 vCPUs (AMD EPYC, Intel Xeon).", "rev-vdW-DF2 single point on a slab in our DFT code, with a search for lower electronic states, 4 runs (124 to 141 atoms): 112 to 918 s each on 16 vCPUs (AMD EPYC, Intel Xeon).", "a search for a fragment's poses with the learned potential PET-MAD (129 atoms): 762 s on 16 vCPUs (AMD EPYC).", "a search for a fragment's poses among spectators with the learned potential PET-MAD (141 atoms): 525 s on 16 vCPUs (AMD EPYC).", "r²SCAN+rVV10 single point on a slab in our DFT code, with a search for lower electronic states, 2 runs (124 to 141 atoms): 330 to 388 s each on 16 vCPUs (AMD EPYC).", "optB88-vdW single point on a slab in our DFT code, with a search for lower electronic states, 2 runs (124 to 141 atoms): 110 to 146 s each on 16 vCPUs (Intel Xeon).", "RPBE single point on a slab in our DFT code, with a search for lower electronic states, 2 runs (124 to 141 atoms): 92 to 145 s each on 16 vCPUs (AMD EPYC, Intel Xeon).", "rev-vdW-DF2 force constants of an adsorbate by finite differences in our DFT code, 3 runs (141 atoms): 1,055 to 2,938 s each on 16 vCPUs (AMD EPYC, Intel Xeon)."]}